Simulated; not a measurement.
{"formula": "LuNiSn4", "space_group": "Cmmm", "property": "surface energy and work function", "of": {"face": "(1 3 0)", "termination": "half a plane of Sn, with Sn at 0.57 Å and Sn at 0.68 Å beneath it as cut"}, "method": {"name": "r²SCAN on a slab", "program": "dft", "known_error": "In our r²SCAN tests, work functions were 0.2 eV too low on average and up to 0.7 (37 faces of 16 crystals), and five elements' mean surface energies within 21% of measurement; compounds' are untested."}, "notes": ["The slab has no spin, so any moment that Ni would take up at the face is left out.", "The surface stress is rough: in our test on one face of a metal, it went from 0.8 to 1.9 N/m with the mesh and the thickness.", "The cut leaves half of one plane on each side, and a face that ends in a whole plane can have very different values.", "The slab is bare and stoichiometric. A learned potential (PET-OMat) chose its cut and starting positions, from which r²SCAN relaxed it. A reconstruction may have been missed, and no other thickness was tried.", "The values leave out spin–orbit coupling.", "The remaining notes are on the crystal's structure and ground state.", "r²SCAN puts grey tin, the reference for Sn, about 0.1 eV per atom too far below white tin, the metal (against the real difference in Mehl et al., arXiv:2010.07168). So a metal's formation energy can be about 0.1 eV too high for each Sn atom, as our fit to measured intermetallics also finds, with a wide scatter. That changes its energy above the hull only where elemental Sn is a competing phase."], "values": {"surface_energy_J_per_m2": 0.68, "work_function_eV": 4.39, "tensile_surface_stress_averaged_over_directions_N_per_m": 1.9, "outer_atoms_move_out_from_slab_middle_A": {"Sn": 0.3}}, "structure": {"cell": {"a": 4.363, "b": 28.274, "c": 4.398}, "sites": [["Lu", "4i", 0, 0.3073, 0], ["Ni", "4j", 0, 0.0524, 0.5], ["Sn", "2a", 0, 0, 0], ["Sn", "2c", 0.5, 0, 0.5], ["Sn", "4i", 0, 0.1094, 0], ["Sn", "4j", 0, 0.2145, 0.5], ["Sn", "4j", 0, 0.3902, 0.5]], "relaxed_in": "r²SCAN", "starting_structure": "a calculated one from the Materials Project", "slab": {"atoms": 72, "thickness_A": 11.9, "surface_cell": {"a": 4.4, "b": 31.16, "gamma": 90.0}}}, "ground_state": {"method": "r²SCAN", "program": "dft", "energy_above_hull_meV_per_atom": 68, "magnetic_order": "none"}, "notes_on_the_results": {"notes": ["The cut breaks 14.6 Sn–Sn (2.97 to 3.68 Å), 8.8 Lu–Sn (3.16 to 3.21 Å) and 5.8 Ni–Sn (2.64 to 2.72 Å) bonds per nm², for the two new faces together.", "Another cut of this face gives 0.68 J/m², as the mean of its two sides."]}, "run_times": {"this_property": ["The learned potential PET-OMat, first guess at the structure, which DFT may not use (12 atoms): 9 s on 4 vCPUs (Intel Xeon).", "The learned potential PET-OMat, screening and relaxations of candidate slabs, 3 runs (at most 112 atoms): from 33 s (1 face) to 7.4 min (16 faces) on 16 vCPUs (AMD EPYC), summing to 8.8 min.", "r²SCAN relaxation in a fixed cell, 5 runs (cell with vacuum): from 42 s (12 atoms, 81 k-points, 4 steps) to 13 min (72 atoms, 18 k-points, 6 steps) on 16 vCPUs (Intel Xeon), summing to 25 min.", "r²SCAN single point, 10 runs: from 27 s (12 atoms, 169 k-points, cell with vacuum) to 3.9 min (72 atoms, 26 k-points, cell with vacuum) on 16 vCPUs (Intel Xeon), summing to 16 min.", "Together these used 13 vCPU-hours.", "These runs were for 5 cuts of its faces together."]}}